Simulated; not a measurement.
{"material": "amorphous Hf₇₄Al₂₆ oxide", "family": "amorphous high-κ oxides", "design": {"base": "Hf", "second": "Al", "second_percent": 26, "third": null, "third_percent": 0, "fourth": null, "fourth_percent": 0, "nitrogen": 0}, "nominal_atomic_percent": {"Al": 9.06, "Hf": 25.78, "O": 65.16}, "method": "One cell of this glass, which learned potentials quenched from the melt and DFT then relaxed. One cell's values scatter about the glass's. Springs kept the hot anions from pairing. So fast a quench leaves more disorder than a real glass has, and the composition may really crystallise or unmix. VASP then calculated the cells in r²SCAN+rVV10 at one k-point, without spin. A cell counts as relaxed if no force is over 0.15 eV/Å. A learned potential proposes how the ions follow a strain or a field, and directions in which it slides are pinned. That can leave one cell's modulus a fifth too high. The moduli are Voigt's averages, an upper bound. Neighbours are counted within 1.32 times the cation's usual distance to its three nearest anions, and their means are over the cations. The mean bond length averages each kind of bond's median. The formation energy is from the elements' crystals and molecules, whose runs had their own cutoff and k-meshes, with no correction. The electrons' responses are plain r²SCAN's. The spectrum is of independent electrons on a finer mesh, with the empty bands raised by HSE06's shift. Tauc's line is fitted where α is 30,000 to 200,000 per cm, and no gap is given where it ends well below the cells' lowest transitions. The index is at 633 nm, from ε∞ in a finite field, with that spectrum's dispersion.", "check_against_measurements": {"summary": "Against measurements on dense films and bulk glasses of oxides and oxynitrides, this method's mean error, and its root-mean-square error in a change, were: density 1% low and 5% (45 cases); Young's modulus 18% low and 21% (29 cases); index 1% high and 3% (34 cases); dielectric constant κ 3% low and 37% (76 cases); Tauc gap 13% low and 23% (31 cases, and 1 with no value). Over amorphous materials of all sorts, they were 1% high and 2% for 50 bond lengths, and 1% high and 13% for 53 coordination numbers. No formation energy or thermal conductivity was compared.", "properties": {"density": {"bar": "met", "least_change_taken_as_resolved": "12%"}, "Young's modulus": {"bar": "missed, with an error in a change of 21% (23% among films), against a bar of 11% and 64% for predicting no change", "least_change_taken_as_resolved": "26%"}, "refractive index": {"bar": "missed, with an error in a change of 4.1% among films, against a bar of 3.5% and 19% for predicting no change", "least_change_taken_as_resolved": "7%"}, "dielectric constant κ": {"bar": "missed, with an error in a change of 37% (45% among films), against a bar of 15% and 90% for predicting no change", "least_change_taken_as_resolved": "57%"}, "Tauc gap": {"bar": "missed, with an error in a change of 23%, against a bar of 9% and 39% for predicting no change", "least_change_taken_as_resolved": "26%"}, "mean bond length": {"bar": "missed, with an error in a change of 2.7% among films, against a bar of 2% and 22% for predicting no change", "least_change_taken_as_resolved": "4%"}, "mean coordination number": {"bar": "missed, with an error in a change of 13% (15% among films), against a bar of 10% and 69% for predicting no change", "least_change_taken_as_resolved": "17%"}}}, "atoms_in_the_cell": {"Al": 10, "Hf": 26, "O": 67}, "density_g_per_cm3": 8.129, "youngs_modulus_gpa": 154.944, "mean_coordination": 5.917, "mean_bond_length_angstrom": 2.052, "formation_energy_ev_per_atom": -3.589, "bulk_modulus_gpa": 139.447, "shear_modulus_gpa": 58.923, "failures": [], "structure_from_the_learned_potential": {"cubic_cell_side_angstrom": 10.701, "positions_angstrom": {"Al": [[7.628, 1.106, 7.461], [10.007, 1.686, 1.552], [7.295, 1.707, 10.568], [6.213, 9.132, 2.25], [6.105, 3.12, 5.416], [7.08, 3.976, 8.247], [0.023, 2.227, 7.378], [0.434, 4.168, 1.306], [7.09, 4.223, 0.821], [3.838, 4.43, 1.33]], "Hf": [[4.76, 7.529, 7.325], [2.252, 2.06, 2.654], [2.057, 6.545, 2.636], [2.232, 2.03, 9.799], [9.116, 6.488, 2.762], [10.37, 7.753, 0.09], [5.35, 10.099, 9.802], [8.115, 7.202, 8.544], [2.945, 4.737, 5.134], [8.032, 5.731, 5.771], [3.065, 1.714, 6.063], [1.966, 9.958, 7.688], [0.057, 8.313, 5.779], [10.58, 3.633, 4.484], [9.851, 10.59, 9.4], [2.633, 7.223, 9.85], [0.382, 5.148, 7.968], [3.413, 9.626, 4.293], [3.668, 4.392, 8.527], [5.247, 6.576, 4.12], [5.439, 6.972, 0.355], [7.229, 8.758, 5.492], [10.599, 9.665, 2.772], [5.546, 1.5, 2.414], [8.32, 0.671, 4.281], [2.19, 9.851, 0.51]], "O": [[1.832, 2.942, 4.633], [8.072, 5.386, 1.632], [1.273, 1.163, 6.733], [0.753, 3.122, 8.727], [3.691, 10.6, 6.394], [4.205, 2.859, 2.231], [9.902, 6.406, 9.31], [4.362, 3.201, 5.515], [3.304, 0.996, 4.031], [7.083, 2.699, 6.9], [7.105, 2.605, 1.541], [7.483, 10.64, 6.171], [1.816, 5.52, 9.361], [7.354, 3.414, 9.884], [8.806, 7.76, 6.442], [9.654, 9.775, 4.63], [6.527, 1.846, 4.218], [6.5, 4.774, 4.927], [4.169, 6.191, 5.868], [2.065, 4.208, 1.983], [8.944, 0.488, 2.433], [5.958, 8.831, 8.347], [0.068, 9.965, 0.665], [5.519, 4.952, 0.896], [3.397, 0.001, 9.385], [0.561, 1.032, 2.768], [0.418, 6.584, 6.663], [6.39, 8.949, 0.49], [8.955, 8.789, 9.567], [9.026, 1.24, 0.003], [2.025, 9.682, 2.615], [0.006, 9.526, 7.441], [1.218, 8.671, 9.553], [9.255, 8.219, 1.74], [5.753, 7.417, 2.341], [1.85, 9.191, 5.552], [7.011, 6.473, 9.922], [6.916, 0.709, 9.006], [0.642, 2.582, 0.547], [10.414, 3.775, 6.535], [9.33, 1.267, 7.913], [3.971, 5.242, 3.345], [3.442, 3.606, 10.394], [6.668, 6.952, 6.804], [3.402, 7.664, 3.625], [3.411, 6.2, 0.93], [7.191, 9.61, 3.653], [1.029, 0.458, 9.288], [5.808, 0.848, 0.491], [5.486, 4.461, 7.906], [2.309, 4.654, 7.026], [7.498, 7.064, 4.219], [0.263, 7.727, 3.628], [5.196, 8.504, 5.293], [8.328, 5.151, 7.714], [9.441, 2.098, 4.947], [3.369, 2.404, 8.061], [1.334, 5.398, 4.183], [0.003, 5.89, 1.43], [2.707, 1.056, 0.925], [10.054, 3.36, 2.481], [4.904, 10.228, 2.714], [3.937, 8.644, 0.045], [9.409, 5.293, 4.416], [2.985, 8.19, 7.909], [1.538, 7.778, 1.003], [4.409, 6.446, 9.115]]}}, "structure_relaxed_by_dft": {"cubic_cell_side_angstrom": 10.691, "positions_angstrom": {"Al": [[7.626, 1.118, 7.451], [9.998, 1.681, 1.546], [7.288, 1.697, 10.564], [6.209, 9.117, 2.242], [6.104, 3.132, 5.409], [7.052, 3.994, 8.246], [0.017, 2.23, 7.361], [0.432, 4.168, 1.303], [7.083, 4.215, 0.82], [3.833, 4.433, 1.349]], "Hf": [[4.77, 7.473, 7.332], [2.244, 2.074, 2.644], [2.044, 6.551, 2.632], [2.241, 2.026, 9.791], [9.095, 6.501, 2.765], [10.352, 7.744, 0.077], [5.359, 10.078, 9.788], [8.073, 7.229, 8.529], [2.946, 4.734, 5.122], [8.066, 5.736, 5.778], [3.063, 1.712, 6.051], [1.98, 9.95, 7.69], [0.052, 8.319, 5.777], [10.576, 3.645, 4.481], [9.855, 10.576, 9.387], [2.631, 7.227, 9.844], [0.365, 5.143, 7.974], [3.419, 9.607, 4.297], [3.644, 4.393, 8.525], [5.258, 6.559, 4.126], [5.434, 6.952, 0.365], [7.212, 8.758, 5.481], [10.574, 9.662, 2.761], [5.53, 1.485, 2.419], [8.313, 0.68, 4.285], [2.195, 9.84, 0.524]], "O": [[1.835, 2.942, 4.623], [8.062, 5.381, 1.628], [1.274, 1.168, 6.724], [0.751, 3.127, 8.712], [3.7, 10.591, 6.388], [4.197, 2.853, 2.233], [9.882, 6.408, 9.295], [4.361, 3.201, 5.507], [3.295, 0.987, 4.019], [7.065, 2.709, 6.901], [7.091, 2.592, 1.543], [7.483, 10.638, 6.167], [1.814, 5.524, 9.35], [7.328, 3.406, 9.875], [8.793, 7.767, 6.452], [9.633, 9.759, 4.628], [6.523, 1.855, 4.213], [6.517, 4.783, 4.928], [4.167, 6.183, 5.865], [2.062, 4.213, 1.984], [8.939, 0.484, 2.434], [6.018, 8.769, 8.36], [0.071, 9.954, 0.654], [5.512, 4.942, 0.915], [3.409, 10.689, 9.365], [0.571, 1.008, 2.739], [0.385, 6.57, 6.646], [6.386, 8.922, 0.486], [8.944, 8.786, 9.553], [9.022, 1.243, 0.005], [2.016, 9.643, 2.613], [0.008, 9.525, 7.443], [1.222, 8.68, 9.534], [9.243, 8.223, 1.731], [5.74, 7.409, 2.354], [1.852, 9.178, 5.562], [6.994, 6.441, 9.906], [6.912, 0.699, 8.995], [0.658, 2.579, 0.548], [10.384, 3.784, 6.525], [9.325, 1.271, 7.91], [3.977, 5.23, 3.338], [3.43, 3.616, 10.395], [6.661, 6.939, 6.758], [3.393, 7.646, 3.638], [3.41, 6.203, 0.939], [7.177, 9.615, 3.641], [1.038, 0.47, 9.276], [5.811, 0.819, 0.496], [5.463, 4.491, 7.889], [2.294, 4.655, 7.014], [7.517, 7.07, 4.215], [0.249, 7.718, 3.623], [5.183, 8.501, 5.289], [8.309, 5.155, 7.716], [9.461, 2.082, 4.953], [3.363, 2.407, 8.054], [1.328, 5.391, 4.178], [0.0, 5.885, 1.436], [2.719, 1.054, 0.925], [10.059, 3.341, 2.481], [4.889, 10.202, 2.705], [3.939, 8.641, 0.046], [9.403, 5.284, 4.388], [3.013, 8.191, 7.912], [1.527, 7.763, 0.977], [4.4, 6.429, 9.125]]}}, "run_times": ["melt and quench on the learned potential PET-MAD-S 1.6, 3 runs (98 to 103 atoms): 4,711 to 4,834 s each on 4 vCPUs (AMD EPYC).", "r²SCAN+rVV10 relaxation in VASP, 6 runs (98 to 103 atoms): 224 to 600 s each on 16 vCPUs (AMD EPYC, Intel Xeon).", "r²SCAN response to a field in VASP, 4 runs (98 to 103 atoms): 670 to 1,364 s each on 16 vCPUs (AMD EPYC, Intel Xeon).", "r²SCAN+rVV10 force constants in VASP, 4 runs (98 to 103 atoms): 577 to 830 s each on 16 vCPUs (AMD EPYC).", "r²SCAN+rVV10 elastic constants in VASP, 6 runs (98 to 103 atoms): 756 to 1,258 s each on 16 vCPUs (AMD EPYC, Intel Xeon).", "HSE06 levels in VASP, 4 runs (98 to 103 atoms): 179 to 325 s each on 16 vCPUs (AMD EPYC, Intel Xeon).", "r²SCAN optical spectrum in VASP, 4 runs (98 to 103 atoms): 541 to 882 s each on 16 vCPUs (AMD EPYC, Intel Xeon).", "melt and quench on the learned potential PET-MAD-S 1.6 (with VASP's single points, to correct its pressure), 3 runs (98 to 103 atoms): 3,631 to 7,886 s each on 4 vCPUs (AMD EPYC, Intel Xeon)."]}